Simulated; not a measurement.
{"series": "Core levels after adsorption of GaMe3 on monoclinic HfO₂(-111)", "what_changes": "how the surface is ended", "about": "These values are gathered from the members' own records, and the series may have further members that aren't given here. A pair of members is compared in the methods that have both. The methods disagree on it if two put it in opposite orders, each by more than any stated margin, and it's otherwise too close to tell if one is within that margin. Signs are counted likewise. A percentage is null where the mean size is within the margin. Agreement between methods doesn't show that they're right.", "quantities": [{"quantity": "Ga 2p3/2 binding energy from the clean face's vacuum level, in eV", "methods_and_checks": ["Plane-wave PAW DFT in VASP 6.6.1, as the difference of total energies with and without a core hole, corrected on a surface for the hole's periodic images. Each functional takes the same structure, which r²SCAN+rVV10 in our DFT code relaxed, mostly from a learned potential's proposal. Each element's binding energies are tied to one measured line, so the functionals' agreement on their size shows little, and it's their changes between members that test them. The runs have a frozen core, and on our test molecules r²SCAN's 2p shifts of Al, Si, P and S were on average 6 to 7% larger than all-electron PySCF's, by up to 0.6 eV, and some metals' were off by as large a share or more. A small shift whose initial- and final-state parts nearly cancel can be off by a larger one. A member with unlike atoms of an element gives the sort that its note names. Unless the quantity names an element, that atom can be of another element from one member to the next, as the one that binds comes first. Outside metals each face has its own zero, its vacuum level, so a change of binding energy between faces includes that of their potentials, and spectra wouldn't show it as it stands. Members can differ in their site and coverage, and their own records have the known errors."], "members": [{"member": "bare monoclinic HfO₂(-111)", "note": "2p3/2 of Ga in GaMe3, bonded to 3 C, and to O of the surface; its sort is unchecked against measurements", "r²SCAN": 1121.35, "HSE06": 1121.35, "PBEsol": 1121.25}, {"member": "hydroxylated monoclinic HfO₂(-111), with 2.3 terminal OH and 2.3 bridging OH per nm²", "note": "2p3/2 of Ga in GaMe3, bonded to 3 C, and to O of the surface; its sort is unchecked against measurements", "r²SCAN": 1121.27, "HSE06": 1121.28, "PBEsol": 1121.14}], "agreement": {"margin": 0.1, "all methods": {"on_each_member's_sign": {"agree": 2, "disagree": 0}, "on_each_pair's_order": {"agree": 0, "disagree": 0, "too_close_to_tell": 1}}, "HSE06 against r²SCAN": {"on_each_member's_sign": {"agree": 2, "disagree": 0}, "on_each_pair's_order": {"agree": 0, "disagree": 0, "too_close_to_tell": 1}, "mean_difference": 0.005, "mean_absolute_difference_as_percent_of_the_mean_size": 0.0, "mean_absolute_difference_in_changes_between_members_as_percent_of_their_mean_size": null}, "PBEsol against r²SCAN": {"on_each_member's_sign": {"agree": 2, "disagree": 0}, "on_each_pair's_order": {"agree": 0, "disagree": 0, "too_close_to_tell": 1}, "mean_difference": -0.115, "mean_absolute_difference_as_percent_of_the_mean_size": 0.0, "mean_absolute_difference_in_changes_between_members_as_percent_of_their_mean_size": null}}}, {"quantity": "shift from free GaMe3's Ga bonded to 3 C, in eV", "methods_and_checks": ["Plane-wave PAW DFT in VASP 6.6.1, as the difference of total energies with and without a core hole, corrected on a surface for the hole's periodic images. Each functional takes the same structure, which r²SCAN+rVV10 in our DFT code relaxed, mostly from a learned potential's proposal. Each element's binding energies are tied to one measured line, so the functionals' agreement on their size shows little, and it's their changes between members that test them. The runs have a frozen core, and on our test molecules r²SCAN's 2p shifts of Al, Si, P and S were on average 6 to 7% larger than all-electron PySCF's, by up to 0.6 eV, and some metals' were off by as large a share or more. A small shift whose initial- and final-state parts nearly cancel can be off by a larger one. A member with unlike atoms of an element gives the sort that its note names. Unless the quantity names an element, that atom can be of another element from one member to the next, as the one that binds comes first. Outside metals each face has its own zero, its vacuum level, so a change of binding energy between faces includes that of their potentials, and spectra wouldn't show it as it stands. Members can differ in their site and coverage, and their own records have the known errors."], "members": [{"member": "bare monoclinic HfO₂(-111)", "note": "2p3/2 of Ga in GaMe3, bonded to 3 C, and to O of the surface; counted from free GaMe3's Ga bonded to 3 C; its sort is unchecked against measurements", "r²SCAN": -1.81, "HSE06": -1.81, "PBEsol": -1.82}, {"member": "hydroxylated monoclinic HfO₂(-111), with 2.3 terminal OH and 2.3 bridging OH per nm²", "note": "2p3/2 of Ga in GaMe3, bonded to 3 C, and to O of the surface; counted from free GaMe3's Ga bonded to 3 C; its sort is unchecked against measurements", "r²SCAN": -1.88, "HSE06": -1.88, "PBEsol": -1.93}], "agreement": {"margin": 0.1, "all methods": {"on_each_member's_sign": {"agree": 2, "disagree": 0}, "on_each_pair's_order": {"agree": 0, "disagree": 0, "too_close_to_tell": 1}}, "HSE06 against r²SCAN": {"on_each_member's_sign": {"agree": 2, "disagree": 0}, "on_each_pair's_order": {"agree": 0, "disagree": 0, "too_close_to_tell": 1}, "mean_difference": 0.0, "mean_absolute_difference_as_percent_of_the_mean_size": 0.0, "mean_absolute_difference_in_changes_between_members_as_percent_of_their_mean_size": null}, "PBEsol against r²SCAN": {"on_each_member's_sign": {"agree": 2, "disagree": 0}, "on_each_pair's_order": {"agree": 0, "disagree": 0, "too_close_to_tell": 1}, "mean_difference": -0.03, "mean_absolute_difference_as_percent_of_the_mean_size": 1.6, "mean_absolute_difference_in_changes_between_members_as_percent_of_their_mean_size": null}}}, {"quantity": "C 1s binding energy from the clean face's vacuum level, in eV", "methods_and_checks": ["Plane-wave PAW DFT in VASP 6.6.1, as the difference of total energies with and without a core hole, corrected on a surface for the hole's periodic images. Each functional takes the same structure, which r²SCAN+rVV10 in our DFT code relaxed, mostly from a learned potential's proposal. Each element's binding energies are tied to one measured line, so the functionals' agreement on their size shows little, and it's their changes between members that test them. The runs have a frozen core, and on our test molecules r²SCAN's 2p shifts of Al, Si, P and S were on average 6 to 7% larger than all-electron PySCF's, by up to 0.6 eV, and some metals' were off by as large a share or more. A small shift whose initial- and final-state parts nearly cancel can be off by a larger one. A member with unlike atoms of an element gives the sort that its note names. Unless the quantity names an element, that atom can be of another element from one member to the next, as the one that binds comes first. Outside metals each face has its own zero, its vacuum level, so a change of binding energy between faces includes that of their potentials, and spectra wouldn't show it as it stands. Members can differ in their site and coverage, and their own records have the known errors."], "members": [{"member": "bare monoclinic HfO₂(-111)", "note": "1s of C in GaMe3, bonded to 3 H and Ga, and to Hf of the surface; its sort is unchecked against measurements", "r²SCAN": 288.63, "HSE06": 288.67, "PBEsol": 288.72}, {"member": "hydroxylated monoclinic HfO₂(-111), with 2.3 terminal OH and 2.3 bridging OH per nm²", "note": "1s of C in GaMe3, bonded to 3 H and Ga; the mean of 1 at 288.33 and 2 at 288.34 in r²SCAN; its sort is unchecked against measurements", "r²SCAN": 288.34, "HSE06": 288.36, "PBEsol": 288.39}], "agreement": {"margin": 0.1, "all methods": {"on_each_member's_sign": {"agree": 2, "disagree": 0}, "on_each_pair's_order": {"agree": 1, "disagree": 0}}, "HSE06 against r²SCAN": {"on_each_member's_sign": {"agree": 2, "disagree": 0}, "on_each_pair's_order": {"agree": 1, "disagree": 0}, "mean_difference": 0.03, "mean_absolute_difference_as_percent_of_the_mean_size": 0.0, "mean_absolute_difference_in_changes_between_members_as_percent_of_their_mean_size": 6.9}, "PBEsol against r²SCAN": {"on_each_member's_sign": {"agree": 2, "disagree": 0}, "on_each_pair's_order": {"agree": 1, "disagree": 0}, "mean_difference": 0.07, "mean_absolute_difference_as_percent_of_the_mean_size": 0.0, "mean_absolute_difference_in_changes_between_members_as_percent_of_their_mean_size": 13.8}}}, {"quantity": "shift from free GaMe3's C bonded to 3 H and Ga, in eV", "methods_and_checks": ["Plane-wave PAW DFT in VASP 6.6.1, as the difference of total energies with and without a core hole, corrected on a surface for the hole's periodic images. Each functional takes the same structure, which r²SCAN+rVV10 in our DFT code relaxed, mostly from a learned potential's proposal. Each element's binding energies are tied to one measured line, so the functionals' agreement on their size shows little, and it's their changes between members that test them. The runs have a frozen core, and on our test molecules r²SCAN's 2p shifts of Al, Si, P and S were on average 6 to 7% larger than all-electron PySCF's, by up to 0.6 eV, and some metals' were off by as large a share or more. A small shift whose initial- and final-state parts nearly cancel can be off by a larger one. A member with unlike atoms of an element gives the sort that its note names. Unless the quantity names an element, that atom can be of another element from one member to the next, as the one that binds comes first. Outside metals each face has its own zero, its vacuum level, so a change of binding energy between faces includes that of their potentials, and spectra wouldn't show it as it stands. Members can differ in their site and coverage, and their own records have the known errors."], "members": [{"member": "bare monoclinic HfO₂(-111)", "note": "1s of C in GaMe3, bonded to 3 H and Ga, and to Hf of the surface; counted from free GaMe3's C bonded to 3 H and Ga; its sort is unchecked against measurements", "r²SCAN": -0.94, "HSE06": -0.93, "PBEsol": -0.95}, {"member": "hydroxylated monoclinic HfO₂(-111), with 2.3 terminal OH and 2.3 bridging OH per nm²", "note": "1s of C in GaMe3, bonded to 3 H and Ga; the mean of 1 at -1.25 and 2 at -1.23 in r²SCAN; counted from free GaMe3's C bonded to 3 H and Ga; its sort is unchecked against measurements", "r²SCAN": -1.24, "HSE06": -1.24, "PBEsol": -1.28}], "agreement": {"margin": 0.1, "all methods": {"on_each_member's_sign": {"agree": 2, "disagree": 0}, "on_each_pair's_order": {"agree": 1, "disagree": 0}}, "HSE06 against r²SCAN": {"on_each_member's_sign": {"agree": 2, "disagree": 0}, "on_each_pair's_order": {"agree": 1, "disagree": 0}, "mean_difference": 0.005, "mean_absolute_difference_as_percent_of_the_mean_size": 0.5, "mean_absolute_difference_in_changes_between_members_as_percent_of_their_mean_size": 3.3}, "PBEsol against r²SCAN": {"on_each_member's_sign": {"agree": 2, "disagree": 0}, "on_each_pair's_order": {"agree": 1, "disagree": 0}, "mean_difference": -0.025, "mean_absolute_difference_as_percent_of_the_mean_size": 2.3, "mean_absolute_difference_in_changes_between_members_as_percent_of_their_mean_size": 10.0}}}, {"quantity": "shift from the substrate's own line, of a surface atom that the species has changed, in eV", "methods_and_checks": ["Plane-wave PAW DFT in VASP 6.6.1, as the difference of total energies with and without a core hole, corrected on a surface for the hole's periodic images. Each functional takes the same structure, which r²SCAN+rVV10 in our DFT code relaxed, mostly from a learned potential's proposal. Each element's binding energies are tied to one measured line, so the functionals' agreement on their size shows little, and it's their changes between members that test them. The runs have a frozen core, and on our test molecules r²SCAN's 2p shifts of Al, Si, P and S were on average 6 to 7% larger than all-electron PySCF's, by up to 0.6 eV, and some metals' were off by as large a share or more. A small shift whose initial- and final-state parts nearly cancel can be off by a larger one. A member with unlike atoms of an element gives the sort that its note names. Unless the quantity names an element, that atom can be of another element from one member to the next, as the one that binds comes first. Outside metals each face has its own zero, its vacuum level, so a change of binding energy between faces includes that of their potentials, and spectra wouldn't show it as it stands. Members can differ in their site and coverage, and their own records have the known errors."], "members": [{"member": "bare monoclinic HfO₂(-111)", "note": "4f7/2 of surface Hf bonded to 6 O, and to C of the species; its sort is unchecked against measurements", "r²SCAN": 0.07, "HSE06": 0.1, "PBEsol": 0.05}, {"member": "hydroxylated monoclinic HfO₂(-111), with 2.3 terminal OH and 2.3 bridging OH per nm²", "note": "1s of surface O bonded to H and Hf, and to Ga of the species; its sort is unchecked against measurements", "r²SCAN": 1.48, "HSE06": 1.45, "PBEsol": 1.34}], "agreement": {"margin": 0.1, "all methods": {"on_each_member's_sign": {"agree": 1, "disagree": 0, "too_close_to_tell": 1}, "on_each_pair's_order": {"agree": 1, "disagree": 0}}, "HSE06 against r²SCAN": {"on_each_member's_sign": {"agree": 1, "disagree": 0, "too_close_to_tell": 1}, "on_each_pair's_order": {"agree": 1, "disagree": 0}, "mean_difference": 0.0, "mean_absolute_difference_as_percent_of_the_mean_size": 3.9, "mean_absolute_difference_in_changes_between_members_as_percent_of_their_mean_size": 4.3}, "PBEsol against r²SCAN": {"on_each_member's_sign": {"agree": 1, "disagree": 0, "too_close_to_tell": 1}, "on_each_pair's_order": {"agree": 1, "disagree": 0}, "mean_difference": -0.08, "mean_absolute_difference_as_percent_of_the_mean_size": 10.3, "mean_absolute_difference_in_changes_between_members_as_percent_of_their_mean_size": 8.5}}}]}